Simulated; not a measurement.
{"subject": "A step of wet etching: the Si–N bond of Si(NHSiH₃)F₂–NHSiH₃, attacked in water by HF with H₃O⁺, with 3 further water molecules", "context": "The cluster is a free molecule that stands for one site of silicon nitride, with no lattice to hold it. The etchant is met in acidified HF. Clusters and etchants are crossed systematically, so this needn't be a workable etch, and one step's rate isn't a film's etch rate.", "cluster_smiles": "F[Si:1](F)(N[SiH3])[NH:2][SiH3]", "etchant_smiles": "[FH:3].[OH3+]", "numbered_atoms": "1 is the centre, 2 leaves it, and 3 or an atom like it attacks. Protons on N, O, S and halogens are free to move, so the names are of the starting forms.", "total_charge": 1, "method": {"search": "A learned potential (OrbMol-v2), with a correction for the solvent that we fitted to DFT, searched at random for the complexes, intermediates and saddles, with protons passing directly or by way of the other molecules. It kept only paths on which the named etchant breaks the named bond, though a water may bind the centre too, and which leave the cluster's other bonds whole. So an attack by another of the molecules, on another bond or on a capping group may be faster. Most of that search ran on a quicker network that we taught to copy the potential, which then refined the lowest. All structures are closed shells, so no path by way of radicals, or of the solid's own electrons and holes, was searched.", "structures_and_vibrations": "B3LYP-D4 in PySCF, in a C-PCM continuum of water with SMD's radii (but at least 2 Å for metals), then converged the lowest candidates, followed each saddle downhill to both its ends by relaxations in short steps, and gave the vibrations, by differences of its forces. Its basis is def2-SVP on H to F, and def2-TZVP on heavier atoms without the main groups' f functions, with diffuse functions on N, chalcogens and halogens. Every structure, vibration and energy here is from DFT or beyond. ", "energies": "Final energies are single points by PySCF, in the def2-TZVPD basis with density fitting, in SMD's continuum of water at 25 °C, with SMD18's radii for Br and I and at least 2 Å for each metal. Elements past Kr have def2's scalar-relativistic core potentials, and there is no other relativity, no spin–orbit coupling and no counterpoise correction. The second continuum is C-PCM, with 1.2 times the van der Waals radii (1.32 Å for H, and at least 2.4 Å for metals) and no surface tensions. The values in a vacuum are on the same structures. There most ions with two or more negative charges don't bind their last electrons, which only the basis holds in. CCSD(T) is a composite estimate of its basis limit in a vacuum, with ωB97M-V's solvation energy added: Hartree–Fock in quadruple zeta, MP2's correlation extrapolated from triple and quadruple zeta (both by PySCF), and Psi4's DLPNO-CCSD(T) less its local MP2 in triple zeta, with its normal cut-offs, but for a tight one on pairs and looser ones on triples. The bases are jun-cc-pV(n+d)Z for H, B to F and Al to Cl, cc-pwCVnZ for the d block, and aug-cc-pwCVnZ less its highest diffuse shell for the heavier p block, with core potentials from Cu on. The d block's outer cores and the heavier p block's d shells are correlated, and other cores are frozen. On 14 small reactions of ours, the local approximation was 0.014 eV (0.6% of their mean size) from canonical CCSD(T) on average, and at most 0.04 eV (3%), and bound every complex a little too weakly.", "charges_and_bond_orders": "Charges, Wiberg's bond orders (both in intrinsic atomic orbitals) and frontier levels are ωB97M-V's in SMD. Atoms are numbered by their lines in that point's own structure, and angles are in degrees.", "free_energies": "A free energy adds to each method's energy the zero-point and thermal terms of a rigid rotor and harmonic oscillator, with Grimme's free-rotor entropy for soft modes, at 1 mol/L. Each state is the lowest arrangement that was found for it, with no symmetry number or entropy of conformers, so values are for one bond. Changes of conformer and of hydrogen bonds, the moves of protons away from an intermediate's centre or within the reactants' and products' complexes, and a metal's uptake of water are all taken to be fast.", "barriers_and_rates": "The barrier is the largest rise in free energy along the path, from the separate reactants, their complex, or any intermediate that is reached before that rise's top. B3LYP-D4, with estimated thermal terms, judges which minima off the path are so reached. But where such a minimum seemed deep enough to raise the barrier, and its way in lay within about 30 kJ/mol of that top, ωB97M-V at 25 °C settles it for all methods. Every method's barrier is along the path that is lowest by ωB97M-V, which needn't be its own lowest. Rates are Eyring's, with no tunnelling or recrossing. The continuum is that of pure water at 25 °C at every temperature, which is a rough stand-in for a hot or concentrated bath, and its own entropy is counted in the energy. Bringing molecules together costs a gas's entropy here, so a barrier from the separate reactants probably grows too fast with temperature, by roughly 15 kJ/mol in 100 K, and these rates give no reliable activation energy."}, "known_errors": "These calculations missed their check against measurements, in every method. On 31 measured rates of molecules in water, ωB97M-V's barriers are 13 kJ/mol (17%) off on average, which is over a hundredfold in rate. It orders 49 of 53 clearly different pairs of molecules' rates rightly, but its differences are about as far off as the measured ones are large. Against 19 etch rates of Si, Ge and their compounds, each taken as one site's barrier, it's 27 kJ/mol (30%) off, and orders only 16 of 21 clear pairs rightly, so it doesn't predict selectivities. Its 22 activation energies are 30 kJ/mol (51%) too low on average. No molecule tested an oxidation, fluoride's attack on Si, or any bond of Si or Ge but Si–O, and nothing tested HfO₂, ZrO₂, a low-k film or any III–V compound but AlN. For Si–N bonds, ωB97M-V's barriers are 38 kJ/mol (40%) too low on average against six etch rates of silicon nitride, and they wrongly make it faster than silica in dilute HF. In our own tests, three new searches in place of the one, with an earlier and less thorough way of following them up, moved 102 barriers by 4 kJ/mol (6%) on average, 13 of them by over 10, and by at most 26. Converging and vibrating the structures again in a triple-zeta basis on every atom moved 21 smaller cases' barriers by 1.2 kJ/mol (1.4%) on average, and by at most 4. The forces leave out the grid's response. Adding it, on a finer grid, moved 34 structures' free energies by 0.3 kJ/mol on average (0.4% of a typical barrier), and by at most 3.", "separate_reactants": {"about": "The zero of every level is the cluster alone at 1 mol/L, and the etchant together with its waters at 1 mol/L, each in the continuum. That leaves out the coming together of HF and H₃O⁺ from a dilute bath, whose free energy is +21 kJ/mol by ωB97M-V at 1 mol/L, from three waters round each.", "cluster": {"centre": "Si2", "centre's_charge": 1.96, "centre's_neighbours": [{"atoms": "Si2–N6", "group": "NH(Si), which leaves", "length_ang": 1.686, "bond_order": 0.83, "charge": -1.21, "hydrogen_bonds_accepted": 0}, {"atoms": "Si2–F1", "group": "F", "length_ang": 1.614, "bond_order": 0.62, "charge": -0.58, "hydrogen_bonds_accepted": 0, "angle_from_the_leaving_atom": 106}, {"atoms": "Si2–F3", "group": "F", "length_ang": 1.614, "bond_order": 0.62, "charge": -0.58, "hydrogen_bonds_accepted": 0, "angle_from_the_leaving_atom": 114}, {"atoms": "Si2–N4", "group": "NH(Si)", "length_ang": 1.686, "bond_order": 0.83, "charge": -1.21, "hydrogen_bonds_accepted": 0, "angle_from_the_leaving_atom": 114}], "highest_filled_eV": -10.273, "lowest_empty_eV": 0.793}, "etchant_with_its_waters": {"molecules": "HF + H₃O⁺ + 3 H₂O", "highest_filled_eV": -12.274, "imaginary_modes_counted_as_real_per_cm": ["30i"]}}, "mechanism": "associative: the centre takes a new group, and the bond breaks afterwards", "lowest_path_found": [{"point": "the reactants' complex", "molecules": "Si₃H₈N₂F₂ + HF + H₃O⁺ + 3 H₂O", "free_energy_at_25_C_kJ_per_mol": {"ωB97M-V": 31.6, "PBE0-D3(BJ)": 27.3, "r²SCAN-D4": 28.4, "LC-ωPBE-D3(BJ)": 33.1, "ωB97M-V in C-PCM": 38.5}, "energy_without_thermal_terms_by_ωB97M-V_kJ_per_mol": -29.0, "centre": "Si2", "centre's_charge": 1.96, "centre's_neighbours": [{"atoms": "Si2–N6", "group": "NH(Si), which leaves", "length_ang": 1.71, "bond_order": 0.79, "charge": -1.18, "hydrogen_bonds_accepted": 1}, {"atoms": "Si2–F1", "group": "F", "length_ang": 1.614, "bond_order": 0.62, "charge": -0.57, "hydrogen_bonds_accepted": 0, "angle_from_the_leaving_atom": 106}, {"atoms": "Si2–F3", "group": "F", "length_ang": 1.605, "bond_order": 0.64, "charge": -0.57, "hydrogen_bonds_accepted": 0, "angle_from_the_leaving_atom": 113}, {"atoms": "Si2–N4", "group": "NH(Si)", "length_ang": 1.677, "bond_order": 0.85, "charge": -1.2, "hydrogen_bonds_accepted": 0, "angle_from_the_leaving_atom": 112}], "imaginary_modes_counted_as_real_per_cm": ["11i"]}, {"point": "saddle 1", "what": "Between the two ends of its descents, Si2–F8 forms and H21 moves from F8 to O11.", "unstable_mode_per_cm": "162i", "that_mode_mostly_changes": ["Si2–F8", "O11–H21", "F8–H21"], "free_energy_at_25_C_kJ_per_mol": {"ωB97M-V": 40.6, "PBE0-D3(BJ)": 45.6, "r²SCAN-D4": 38.8, "LC-ωPBE-D3(BJ)": 45.8, "ωB97M-V in C-PCM": 47.7}, "energy_without_thermal_terms_by_ωB97M-V_kJ_per_mol": -18.4, "centre": "Si2", "centre's_charge": 1.93, "centre's_neighbours": [{"atoms": "Si2–N6", "group": "NH(Si), which leaves", "length_ang": 1.728, "bond_order": 0.74, "charge": -1.17, "hydrogen_bonds_accepted": 1}, {"atoms": "Si2–F1", "group": "F", "length_ang": 1.634, "bond_order": 0.59, "charge": -0.6, "hydrogen_bonds_accepted": 0, "angle_from_the_leaving_atom": 101}, {"atoms": "Si2–F3", "group": "F", "length_ang": 1.613, "bond_order": 0.63, "charge": -0.58, "hydrogen_bonds_accepted": 0, "angle_from_the_leaving_atom": 111}, {"atoms": "Si2–N4", "group": "NH(Si)", "length_ang": 1.69, "bond_order": 0.83, "charge": -1.2, "hydrogen_bonds_accepted": 0, "angle_from_the_leaving_atom": 123}, {"atoms": "Si2–F8", "group": "FH", "length_ang": 2.353, "bond_order": 0.14, "charge": -0.56, "hydrogen_bonds_accepted": 0, "angle_from_the_leaving_atom": 80}], "other_changing_bonds": [{"atoms": "F8–H21", "length_ang": 1.117, "bond_order": 0.43}, {"atoms": "O11–H21", "length_ang": 1.232, "bond_order": 0.39}], "other_imaginary_modes_counted_as_real_per_cm": ["140i"]}, {"point": "intermediate 1", "what": "an adduct", "molecules": "Si₃H₈N₂F₃⁻ + 2 H₃O⁺ + 2 H₂O", "free_energy_at_25_C_kJ_per_mol": {"ωB97M-V": 33.4, "PBE0-D3(BJ)": 39.1, "r²SCAN-D4": 31.0, "LC-ωPBE-D3(BJ)": 41.4, "ωB97M-V in C-PCM": 57.1}, "energy_without_thermal_terms_by_ωB97M-V_kJ_per_mol": -51.1, "centre": "Si2", "centre's_charge": 1.91, "centre's_neighbours": [{"atoms": "Si2–N6", "group": "NH(Si), which leaves", "length_ang": 1.714, "bond_order": 0.8, "charge": -1.19, "hydrogen_bonds_accepted": 0}, {"atoms": "Si2–F1", "group": "F", "length_ang": 1.766, "bond_order": 0.44, "charge": -0.6, "hydrogen_bonds_accepted": 1, "angle_from_the_leaving_atom": 91}, {"atoms": "Si2–F3", "group": "F", "length_ang": 1.711, "bond_order": 0.47, "charge": -0.62, "hydrogen_bonds_accepted": 0, "angle_from_the_leaving_atom": 92}, {"atoms": "Si2–N4", "group": "NH(Si)", "length_ang": 1.77, "bond_order": 0.68, "charge": -1.14, "hydrogen_bonds_accepted": 1, "angle_from_the_leaving_atom": 125}, {"atoms": "Si2–F8", "group": "F", "length_ang": 1.655, "bond_order": 0.57, "charge": -0.58, "hydrogen_bonds_accepted": 1, "angle_from_the_leaving_atom": 119}]}, {"point": "saddle 2", "what": "Between the two ends of its descents, H22 moves from O9 to N6.", "unstable_mode_per_cm": "832i", "that_mode_mostly_changes": ["N6–H22", "O9–H22"], "free_energy_at_25_C_kJ_per_mol": {"ωB97M-V": 26.8, "PBE0-D3(BJ)": 30.7, "r²SCAN-D4": 20.5, "LC-ωPBE-D3(BJ)": 31.3, "ωB97M-V in C-PCM": 40.2}, "energy_without_thermal_terms_by_ωB97M-V_kJ_per_mol": -43.9, "note": "By ωB97M-V, with the thermal terms, it lies under a neighbouring minimum, and so is no barrier from that side.", "centre": "Si2", "centre's_charge": 1.91, "centre's_neighbours": [{"atoms": "Si2–N6", "group": "NH(Si), which leaves", "length_ang": 1.793, "bond_order": 0.63, "charge": -1.09, "hydrogen_bonds_accepted": 1}, {"atoms": "Si2–F1", "group": "F", "length_ang": 1.718, "bond_order": 0.48, "charge": -0.61, "hydrogen_bonds_accepted": 1, "angle_from_the_leaving_atom": 90}, {"atoms": "Si2–F3", "group": "F", "length_ang": 1.638, "bond_order": 0.6, "charge": -0.59, "hydrogen_bonds_accepted": 0, "angle_from_the_leaving_atom": 113}, {"atoms": "Si2–N4", "group": "NH(Si)", "length_ang": 1.706, "bond_order": 0.81, "charge": -1.19, "hydrogen_bonds_accepted": 0, "angle_from_the_leaving_atom": 124}, {"atoms": "Si2–F8", "group": "F", "length_ang": 1.767, "bond_order": 0.43, "charge": -0.58, "hydrogen_bonds_accepted": 1, "angle_from_the_leaving_atom": 88}], "other_changing_bonds": [{"atoms": "N6–H22", "length_ang": 1.354, "bond_order": 0.37}, {"atoms": "O9–H22", "length_ang": 1.177, "bond_order": 0.46}]}, {"point": "intermediate 2", "what": "an adduct", "molecules": "Si₃H₉N₂F₃ + H₃O⁺ + 3 H₂O", "free_energy_at_25_C_kJ_per_mol": {"ωB97M-V": -13.0, "PBE0-D3(BJ)": -4.7, "r²SCAN-D4": -9.1, "LC-ωPBE-D3(BJ)": -8.0, "ωB97M-V in C-PCM": -6.8}, "energy_without_thermal_terms_by_ωB97M-V_kJ_per_mol": -87.9, "centre": "Si2", "centre's_charge": 1.94, "centre's_neighbours": [{"atoms": "Si2–N6", "group": "NH₂(Si), which leaves", "length_ang": 1.856, "bond_order": 0.53, "charge": -0.96, "hydrogen_bonds_accepted": 0}, {"atoms": "Si2–F1", "group": "F", "length_ang": 1.705, "bond_order": 0.48, "charge": -0.62, "hydrogen_bonds_accepted": 0, "angle_from_the_leaving_atom": 87}, {"atoms": "Si2–F3", "group": "F", "length_ang": 1.635, "bond_order": 0.61, "charge": -0.59, "hydrogen_bonds_accepted": 0, "angle_from_the_leaving_atom": 112}, {"atoms": "Si2–N4", "group": "NH(Si)", "length_ang": 1.705, "bond_order": 0.82, "charge": -1.18, "hydrogen_bonds_accepted": 0, "angle_from_the_leaving_atom": 123}, {"atoms": "Si2–F8", "group": "F", "length_ang": 1.714, "bond_order": 0.49, "charge": -0.61, "hydrogen_bonds_accepted": 1, "angle_from_the_leaving_atom": 88}]}, {"point": "saddle 3", "what": "Between the two ends of its descents, H21 moves from O11 to N4.", "unstable_mode_per_cm": "928i", "that_mode_mostly_changes": ["N4–H21", "O11–H21"], "free_energy_at_25_C_kJ_per_mol": {"ωB97M-V": 9.7, "PBE0-D3(BJ)": 11.1, "r²SCAN-D4": 5.8, "LC-ωPBE-D3(BJ)": 10.8, "ωB97M-V in C-PCM": 9.4}, "energy_without_thermal_terms_by_ωB97M-V_kJ_per_mol": -58.7, "centre": "Si2", "centre's_charge": 1.96, "centre's_neighbours": [{"atoms": "Si2–N6", "group": "NH₂(Si), which leaves", "length_ang": 1.836, "bond_order": 0.57, "charge": -0.96, "hydrogen_bonds_accepted": 0}, {"atoms": "Si2–F1", "group": "F", "length_ang": 1.689, "bond_order": 0.5, "charge": -0.63, "hydrogen_bonds_accepted": 0, "angle_from_the_leaving_atom": 88}, {"atoms": "Si2–F3", "group": "F", "length_ang": 1.627, "bond_order": 0.62, "charge": -0.58, "hydrogen_bonds_accepted": 0, "angle_from_the_leaving_atom": 114}, {"atoms": "Si2–N4", "group": "NH(Si)", "length_ang": 1.782, "bond_order": 0.67, "charge": -1.07, "hydrogen_bonds_accepted": 1, "angle_from_the_leaving_atom": 124}, {"atoms": "Si2–F8", "group": "F", "length_ang": 1.679, "bond_order": 0.53, "charge": -0.64, "hydrogen_bonds_accepted": 0, "angle_from_the_leaving_atom": 89}], "other_changing_bonds": [{"atoms": "N4–H21", "length_ang": 1.335, "bond_order": 0.39}, {"atoms": "O11–H21", "length_ang": 1.195, "bond_order": 0.44}]}, {"point": "intermediate 3", "what": "an adduct", "molecules": "Si₃H₁₀N₂F₃⁺ + 4 H₂O", "free_energy_at_25_C_kJ_per_mol": {"ωB97M-V": -10.5, "PBE0-D3(BJ)": -4.0, "r²SCAN-D4": -6.1, "LC-ωPBE-D3(BJ)": -5.9, "ωB97M-V in C-PCM": -19.8}, "energy_without_thermal_terms_by_ωB97M-V_kJ_per_mol": -83.8, "centre": "Si2", "centre's_charge": 1.99, "centre's_neighbours": [{"atoms": "Si2–N6", "group": "NH₂(Si), which leaves", "length_ang": 1.818, "bond_order": 0.59, "charge": -0.99, "hydrogen_bonds_accepted": 0}, {"atoms": "Si2–F1", "group": "F", "length_ang": 1.664, "bond_order": 0.56, "charge": -0.6, "hydrogen_bonds_accepted": 0, "angle_from_the_leaving_atom": 91}, {"atoms": "Si2–F3", "group": "F", "length_ang": 1.626, "bond_order": 0.62, "charge": -0.58, "hydrogen_bonds_accepted": 0, "angle_from_the_leaving_atom": 120}, {"atoms": "Si2–N4", "group": "NH₂(Si)", "length_ang": 1.919, "bond_order": 0.49, "charge": -0.95, "hydrogen_bonds_accepted": 0, "angle_from_the_leaving_atom": 91}, {"atoms": "Si2–F8", "group": "F", "length_ang": 1.619, "bond_order": 0.62, "charge": -0.58, "hydrogen_bonds_accepted": 0, "angle_from_the_leaving_atom": 116}]}, {"point": "saddle 4", "what": "Between the two ends of its descents, Si2–O12 forms.", "unstable_mode_per_cm": "72i", "that_mode_mostly_changes": ["Si2–O12"], "free_energy_at_25_C_kJ_per_mol": {"ωB97M-V": -17.2, "PBE0-D3(BJ)": -2.4, "r²SCAN-D4": -11.1, "LC-ωPBE-D3(BJ)": -8.1, "ωB97M-V in C-PCM": -24.2}, "energy_without_thermal_terms_by_ωB97M-V_kJ_per_mol": -94.6, "note": "By ωB97M-V, with the thermal terms, it lies under a neighbouring minimum, and so is no barrier from that side.", "centre": "Si2", "centre's_charge": 1.98, "centre's_neighbours": [{"atoms": "Si2–N6", "group": "NH₂(Si), which leaves", "length_ang": 1.882, "bond_order": 0.54, "charge": -0.95, "hydrogen_bonds_accepted": 0}, {"atoms": "Si2–F1", "group": "F", "length_ang": 1.612, "bond_order": 0.62, "charge": -0.58, "hydrogen_bonds_accepted": 0, "angle_from_the_leaving_atom": 96}, {"atoms": "Si2–F3", "group": "F", "length_ang": 1.627, "bond_order": 0.6, "charge": -0.59, "hydrogen_bonds_accepted": 0, "angle_from_the_leaving_atom": 89}, {"atoms": "Si2–N4", "group": "NH₂(Si)", "length_ang": 1.89, "bond_order": 0.52, "charge": -0.94, "hydrogen_bonds_accepted": 0, "angle_from_the_leaving_atom": 168}, {"atoms": "Si2–F8", "group": "F", "length_ang": 1.637, "bond_order": 0.57, "charge": -0.58, "hydrogen_bonds_accepted": 0, "angle_from_the_leaving_atom": 88}, {"atoms": "Si2–O12", "group": "OH₂", "length_ang": 3.037, "bond_order": 0.05, "charge": -0.81, "hydrogen_bonds_accepted": 1, "angle_from_the_leaving_atom": 103}]}, {"point": "intermediate 4", "what": "an adduct", "molecules": "Si₃H₁₂N₂OF₃⁺ + 3 H₂O", "free_energy_at_25_C_kJ_per_mol": {"ωB97M-V": -75.1, "PBE0-D3(BJ)": -58.5, "r²SCAN-D4": -69.3, "LC-ωPBE-D3(BJ)": -70.1, "ωB97M-V in C-PCM": -74.7}, "energy_without_thermal_terms_by_ωB97M-V_kJ_per_mol": -166.4, "centre": "Si2", "centre's_charge": 1.92, "centre's_neighbours": [{"atoms": "Si2–N6", "group": "NH₂(Si), which leaves", "length_ang": 1.932, "bond_order": 0.47, "charge": -0.93, "hydrogen_bonds_accepted": 0}, {"atoms": "Si2–F1", "group": "F", "length_ang": 1.671, "bond_order": 0.54, "charge": -0.63, "hydrogen_bonds_accepted": 0, "angle_from_the_leaving_atom": 89}, {"atoms": "Si2–F3", "group": "F", "length_ang": 1.672, "bond_order": 0.53, "charge": -0.63, "hydrogen_bonds_accepted": 0, "angle_from_the_leaving_atom": 90}, {"atoms": "Si2–N4", "group": "NH₂(Si)", "length_ang": 1.927, "bond_order": 0.48, "charge": -0.93, "hydrogen_bonds_accepted": 0, "angle_from_the_leaving_atom": 179}, {"atoms": "Si2–F8", "group": "F", "length_ang": 1.679, "bond_order": 0.51, "charge": -0.62, "hydrogen_bonds_accepted": 0, "angle_from_the_leaving_atom": 89}, {"atoms": "Si2–O12", "group": "OH₂", "length_ang": 1.831, "bond_order": 0.44, "charge": -0.71, "hydrogen_bonds_accepted": 0, "angle_from_the_leaving_atom": 90}], "imaginary_modes_counted_as_real_per_cm": ["29i"]}, {"point": "saddle 5", "what": "Between the two ends of its descents, H26 moves from O12 to O10.", "unstable_mode_per_cm": "402i", "that_mode_mostly_changes": ["O10–H26", "O12–H26"], "free_energy_at_25_C_kJ_per_mol": {"ωB97M-V": -64.9, "PBE0-D3(BJ)": -53.8, "r²SCAN-D4": -65.6, "LC-ωPBE-D3(BJ)": -64.0, "ωB97M-V in C-PCM": -66.8}, "energy_without_thermal_terms_by_ωB97M-V_kJ_per_mol": -143.4, "centre": "Si2", "centre's_charge": 1.92, "centre's_neighbours": [{"atoms": "Si2–N6", "group": "NH₂(Si), which leaves", "length_ang": 1.955, "bond_order": 0.45, "charge": -0.93, "hydrogen_bonds_accepted": 0}, {"atoms": "Si2–F1", "group": "F", "length_ang": 1.675, "bond_order": 0.51, "charge": -0.62, "hydrogen_bonds_accepted": 0, "angle_from_the_leaving_atom": 87}, {"atoms": "Si2–F3", "group": "F", "length_ang": 1.672, "bond_order": 0.53, "charge": -0.63, "hydrogen_bonds_accepted": 0, "angle_from_the_leaving_atom": 88}, {"atoms": "Si2–N4", "group": "NH₂(Si)", "length_ang": 1.948, "bond_order": 0.47, "charge": -0.92, "hydrogen_bonds_accepted": 0, "angle_from_the_leaving_atom": 89}, {"atoms": "Si2–F8", "group": "F", "length_ang": 1.691, "bond_order": 0.52, "charge": -0.6, "hydrogen_bonds_accepted": 1, "angle_from_the_leaving_atom": 176}, {"atoms": "Si2–O12", "group": "OH₂", "length_ang": 1.782, "bond_order": 0.5, "charge": -0.74, "hydrogen_bonds_accepted": 0, "angle_from_the_leaving_atom": 91}], "other_changing_bonds": [{"atoms": "O10–H26", "length_ang": 1.235, "bond_order": 0.39}, {"atoms": "O12–H26", "length_ang": 1.179, "bond_order": 0.44}], "other_imaginary_modes_counted_as_real_per_cm": ["28i"]}, {"point": "intermediate 5", "what": "an adduct", "molecules": "Si₃H₁₁N₂OF₃ + H₃O⁺ + 2 H₂O", "free_energy_at_25_C_kJ_per_mol": {"ωB97M-V": -69.9, "PBE0-D3(BJ)": -57.5, "r²SCAN-D4": -68.4, "LC-ωPBE-D3(BJ)": -67.2, "ωB97M-V in C-PCM": -70.1}, "energy_without_thermal_terms_by_ωB97M-V_kJ_per_mol": -156.7, "centre": "Si2", "centre's_charge": 1.91, "centre's_neighbours": [{"atoms": "Si2–N6", "group": "NH₂(Si), which leaves", "length_ang": 1.944, "bond_order": 0.46, "charge": -0.93, "hydrogen_bonds_accepted": 0}, {"atoms": "Si2–F1", "group": "F", "length_ang": 1.694, "bond_order": 0.5, "charge": -0.63, "hydrogen_bonds_accepted": 0, "angle_from_the_leaving_atom": 90}, {"atoms": "Si2–F3", "group": "F", "length_ang": 1.697, "bond_order": 0.49, "charge": -0.61, "hydrogen_bonds_accepted": 1, "angle_from_the_leaving_atom": 89}, {"atoms": "Si2–N4", "group": "NH₂(Si)", "length_ang": 1.938, "bond_order": 0.47, "charge": -0.92, "hydrogen_bonds_accepted": 0, "angle_from_the_leaving_atom": 177}, {"atoms": "Si2–F8", "group": "F", "length_ang": 1.687, "bond_order": 0.53, "charge": -0.64, "hydrogen_bonds_accepted": 0, "angle_from_the_leaving_atom": 88}, {"atoms": "Si2–O12", "group": "OH", "length_ang": 1.755, "bond_order": 0.54, "charge": -0.84, "hydrogen_bonds_accepted": 1, "angle_from_the_leaving_atom": 91}], "imaginary_modes_counted_as_real_per_cm": ["17i"]}, {"point": "saddle 6", "what": "Between the two ends of its descents, Si2–N6 breaks.", "unstable_mode_per_cm": "103i", "that_mode_mostly_changes": ["Si2–N6"], "free_energy_at_25_C_kJ_per_mol": {"ωB97M-V": -21.9, "PBE0-D3(BJ)": -10.2, "r²SCAN-D4": -20.8, "LC-ωPBE-D3(BJ)": -15.4, "ωB97M-V in C-PCM": -15.7}, "energy_without_thermal_terms_by_ωB97M-V_kJ_per_mol": -100.8, "centre": "Si2", "centre's_charge": 1.99, "centre's_neighbours": [{"atoms": "Si2–N6", "group": "NH₂(Si), which leaves", "length_ang": 3.039, "bond_order": 0.05, "charge": -1.01, "hydrogen_bonds_accepted": 1}, {"atoms": "Si2–F1", "group": "F", "length_ang": 1.673, "bond_order": 0.53, "charge": -0.6, "hydrogen_bonds_accepted": 1, "angle_from_the_leaving_atom": 82}, {"atoms": "Si2–F3", "group": "F", "length_ang": 1.675, "bond_order": 0.53, "charge": -0.61, "hydrogen_bonds_accepted": 0, "angle_from_the_leaving_atom": 84}, {"atoms": "Si2–N4", "group": "NH₂(Si)", "length_ang": 1.888, "bond_order": 0.51, "charge": -0.94, "hydrogen_bonds_accepted": 0, "angle_from_the_leaving_atom": 70}, {"atoms": "Si2–F8", "group": "F", "length_ang": 1.62, "bond_order": 0.61, "charge": -0.59, "hydrogen_bonds_accepted": 0, "angle_from_the_leaving_atom": 173}, {"atoms": "Si2–O12", "group": "OH", "length_ang": 1.681, "bond_order": 0.69, "charge": -0.84, "hydrogen_bonds_accepted": 1, "angle_from_the_leaving_atom": 78}]}, {"point": "the products' complex", "molecules": "Si₂H₆NOF₃ + SiH₆N⁺ + 3 H₂O", "free_energy_at_25_C_kJ_per_mol": {"ωB97M-V": -80.0, "PBE0-D3(BJ)": -69.2, "r²SCAN-D4": -75.3, "LC-ωPBE-D3(BJ)": -74.8, "ωB97M-V in C-PCM": -87.9}, "energy_without_thermal_terms_by_ωB97M-V_kJ_per_mol": -156.9, "centre": "Si2", "centre's_charge": 2.01, "centre's_neighbours": [{"atoms": "Si2–N6", "group": "NH₃(Si), which leaves", "length_ang": 4.799, "bond_order": 0, "charge": -0.8, "hydrogen_bonds_accepted": 0}, {"atoms": "Si2–F1", "group": "F", "length_ang": 1.628, "bond_order": 0.6, "charge": -0.59, "hydrogen_bonds_accepted": 0}, {"atoms": "Si2–F3", "group": "F", "length_ang": 1.668, "bond_order": 0.56, "charge": -0.62, "hydrogen_bonds_accepted": 0}, {"atoms": "Si2–N4", "group": "NH₂(Si)", "length_ang": 1.973, "bond_order": 0.43, "charge": -0.94, "hydrogen_bonds_accepted": 0}, {"atoms": "Si2–F8", "group": "F", "length_ang": 1.633, "bond_order": 0.59, "charge": -0.59, "hydrogen_bonds_accepted": 0}, {"atoms": "Si2–O12", "group": "OH", "length_ang": 1.64, "bond_order": 0.74, "charge": -0.9, "hydrogen_bonds_accepted": 1}]}], "barrier": {"at_25_C_kJ_per_mol": {"ωB97M-V": 53.2, "PBE0-D3(BJ)": 48.3, "r²SCAN-D4": 48.5, "LC-ωPBE-D3(BJ)": 54.7, "ωB97M-V in C-PCM": 59.0}, "range_over_the_methods_kJ_per_mol": 10.7, "that_range_as_percent_of_ωB97M-V's_barrier": 20, "by_ωB97M-V_it_runs": "from intermediate 4 to saddle 6", "its_parts_by_ωB97M-V_kJ_per_mol": {"energy_in_a_vacuum": 98.1, "the_continuum": -32.5, "zero_point_energy": -9.1, "thermal_enthalpy": 0.9, "minus_T_times_entropy": -4.2}, "the_same_rise_by_the_structures'_B3LYP-D4_kJ_per_mol": 51.5}, "rates": [{"celsius": 25, "barrier_by_ωB97M-V_kJ_per_mol": 53.2, "log10_of_the_rate_per_second_with_1_mol_per_L_of_etchant_with_its_parts_together": {"ωB97M-V": 3.5, "PBE0-D3(BJ)": 4.3, "r²SCAN-D4": 4.3, "LC-ωPBE-D3(BJ)": 3.2, "ωB97M-V in C-PCM": 2.5}}, {"celsius": 80, "barrier_by_ωB97M-V_kJ_per_mol": 52.9, "log10_of_the_rate_per_second_with_1_mol_per_L_of_etchant_with_its_parts_together": {"ωB97M-V": 5.0, "PBE0-D3(BJ)": 4.7, "r²SCAN-D4": 5.7, "LC-ωPBE-D3(BJ)": 4.7, "ωB97M-V in C-PCM": 2.8}}], "another_path": {"mechanism": "associative: the centre takes a new group, and the bond breaks afterwards", "points": ["the reactants' complex", {"point": "saddle 7", "what": "Between the two ends of its descents, Si2–F8 forms, H24 moves from O9 to O11 and H25 moves from F8 to O9.", "unstable_mode_per_cm": "89i", "that_mode_mostly_changes": ["Si2–F8"], "free_energy_at_25_C_kJ_per_mol": {"ωB97M-V": 44.1, "PBE0-D3(BJ)": 49.8, "r²SCAN-D4": 46.4, "LC-ωPBE-D3(BJ)": 49.5, "ωB97M-V in C-PCM": 39.6}, "energy_without_thermal_terms_by_ωB97M-V_kJ_per_mol": -17.2, "centre": "Si2", "centre's_charge": 1.97, "centre's_neighbours": [{"atoms": "Si2–N6", "group": "NH₂(Si), which leaves", "length_ang": 1.796, "bond_order": 0.61, "charge": -0.98, "hydrogen_bonds_accepted": 0}, {"atoms": "Si2–F1", "group": "F", "length_ang": 1.593, "bond_order": 0.67, "charge": -0.55, "hydrogen_bonds_accepted": 0, "angle_from_the_leaving_atom": 108}, {"atoms": "Si2–F3", "group": "F", "length_ang": 1.612, "bond_order": 0.62, "charge": -0.58, "hydrogen_bonds_accepted": 0, "angle_from_the_leaving_atom": 100}, {"atoms": "Si2–N4", "group": "NH(Si)", "length_ang": 1.672, "bond_order": 0.87, "charge": -1.19, "hydrogen_bonds_accepted": 0, "angle_from_the_leaving_atom": 117}, {"atoms": "Si2–F8", "group": "FH", "length_ang": 2.475, "bond_order": 0.12, "charge": -0.57, "hydrogen_bonds_accepted": 0, "angle_from_the_leaving_atom": 79}], "other_changing_bonds": [{"atoms": "F8–H25", "length_ang": 1.075, "bond_order": 0.47}, {"atoms": "O9–H25", "length_ang": 1.291, "bond_order": 0.34}]}, "intermediate 2", "saddle 3", "intermediate 3", "saddle 4", "intermediate 4", "saddle 5", "intermediate 5", "saddle 6", "the products' complex"], "barrier_at_25_C_kJ_per_mol": {"ωB97M-V": 53.2, "PBE0-D3(BJ)": 49.8, "r²SCAN-D4": 48.5, "LC-ωPBE-D3(BJ)": 54.7, "ωB97M-V in C-PCM": 59.0}}, "net_reaction": {"about": "That bond's reaction with the neutral reagent, between separate molecules in the continuum with no explicit water, each at 1 mol/L but for water, which is pure. Against eight measured equilibria, ωB97M-V's net reactions are 28 kJ/mol (109%) too favourable for the four in which HF replaces a borate's OH, and 6 (47%) off on average for the rest. Against the NBS tables (Wagman et al., J. Phys. Chem. Ref. Data 11, Suppl. 2, 1982), ωB97M-V in SMD hydrates a lone HF 14 kJ/mol (43%) too weakly, and a water 4 kJ/mol (16%) too strongly, which by itself makes the side with HF too high.", "smiles": "F + F[Si](F)(N[SiH3])N[SiH3] >> F[Si](F)(F)N[SiH3] + N[SiH3]", "free_energy_at_25_C_kJ_per_mol": {"ωB97M-V": -54.6, "PBE0-D3(BJ)": -50.3, "r²SCAN-D4": -60.8, "LC-ωPBE-D3(BJ)": -46.9, "CCSD(T)": -56.7, "ωB97M-V in C-PCM": -57.0}, "energy_without_thermal_terms_by_ωB97M-V_kJ_per_mol": -46.4}, "other_saddles_or_held_points": {"about": "These are the structures' own B3LYP-D4 energies, with no thermal terms, above the reactants' complex. None is on the paths above.", "list": [{"between": ["the products' complex", "intermediate 4"], "is_a_saddle": true, "energy_kJ_per_mol": -28.1, "changing_bonds_ang": ["Si–N 3.04", "O–H 1.06", "O–H 1.43"]}, {"between": ["intermediate 3", "an adduct"], "is_a_saddle": true, "energy_kJ_per_mol": -20.8, "changing_bonds_ang": ["N–H 1.30", "O–H 1.22"]}, {"between": ["intermediate 5", "an adduct"], "is_a_saddle": true, "energy_kJ_per_mol": -14.7, "changing_bonds_ang": ["Si–F 2.54", "F–H 1.05", "O–H 1.33"]}, {"between": ["an adduct", "an adduct"], "is_a_saddle": true, "energy_kJ_per_mol": -11.7, "changing_bonds_ang": ["F–H 1.04", "O–H 1.35", "O–H 1.22", "O–H 1.20"]}, {"between": ["an adduct", "an adduct"], "is_a_saddle": true, "energy_kJ_per_mol": -3.7, "changing_bonds_ang": ["N–H 1.31", "O–H 1.21", "O–H 1.02", "O–H 1.56"]}, {"between": ["the reactants' complex", "an adduct"], "is_a_saddle": true, "energy_kJ_per_mol": 17.9, "changing_bonds_ang": ["Si–O 2.34"]}]}, "starts_in_the_search": 8439, "doubts": ["Some of these results are doubtful; see the notes after them."], "series": ["SiF–NHSiH₃, with F or NHSiH₃ on the centre, in which what changes is the number of NHSiH₃ groups on the centre", "Si(NHSiH₃)F₂–NHSiH₃ with each etchant"], "structures_ang": {"the separate cluster": ["F 1.047 -1.564 2.110", "Si 0.684 -1.222 0.575", "F 1.247 -2.531 -0.185", "N -0.971 -1.162 0.260", "Si -2.126 0.134 0.426", "N 1.510 0.198 0.194", "Si 1.306 1.330 -1.116", "H -1.381 -2.060 -0.014", "H -3.137 -0.185 1.464", "H -2.832 0.370 -0.856", "H -1.376 1.348 0.819", "H 2.313 0.393 0.799", "H 1.155 2.708 -0.588", "H 0.088 0.936 -1.858", "H 2.475 1.307 -2.031"], "the reactants' complex": ["F -0.354 2.401 -0.860", "Si -0.210 1.834 0.644", "F -0.732 3.073 1.521", "N -1.163 0.496 0.980", "Si -2.790 0.325 1.590", "N 1.451 1.495 0.869", "Si 2.133 0.709 2.303", "F -1.149 -2.335 -0.060", "O 0.134 0.300 -2.920", "O 2.048 -0.305 -1.258", "O 1.527 -2.564 -0.314", "O -1.878 -1.364 -2.114", "H -0.772 -0.398 0.661", "H -2.810 -0.654 2.702", "H -3.233 1.653 2.070", "H -3.709 -0.151 0.527", "H 2.066 2.231 0.503", "H 1.640 -0.685 2.340", "H 1.733 1.405 3.549", "H 3.603 0.746 2.147", "H 1.936 -2.663 0.561", "H -0.107 1.220 -2.712", "H 0.334 0.287 -3.871", "H -2.672 -0.824 -1.965", "H 1.348 -0.098 -1.966", "H 1.887 0.345 -0.514", "H 1.844 -1.266 -0.864", "H 0.555 -2.560 -0.153", "H -1.483 -1.914 -0.960", "H -1.179 -0.738 -2.438"], "saddle 1": ["F -1.519 1.896 -0.439", "Si -0.901 0.414 -0.742", "F -1.298 -0.319 0.638", "N -1.798 -0.032 -2.103", "Si -2.996 0.896 -2.959", "N 0.790 0.770 -0.790", "Si 2.049 -0.076 -1.696", "F -0.025 -1.739 -1.106", "O 1.564 0.745 1.831", "O 0.087 2.547 2.869", "O 0.535 -3.110 0.718", "O 0.947 -1.564 2.881", "H -1.608 -0.960 -2.480", "H -2.443 2.183 -3.451", "H -3.433 0.074 -4.112", "H -4.171 1.206 -2.105", "H 0.921 1.785 -0.866", "H 3.097 0.951 -1.919", "H 1.587 -0.570 -3.011", "H 2.636 -1.174 -0.899", "H 0.224 -2.384 -0.228", "H 1.292 0.703 0.850", "H 0.983 1.480 2.266", "H 1.329 -0.144 2.259", "H 0.543 3.401 2.958", "H -0.664 2.723 2.279", "H 0.670 -2.565 1.542", "H -0.191 -3.728 0.911", "H 0.150 -1.498 3.435", "H 1.641 -1.911 3.467"], "intermediate 1": ["F -0.813 -0.995 1.147", "Si -1.121 -0.503 -0.521", "F -1.332 -0.061 -2.161", "N -0.326 1.044 -0.195", "Si -0.671 2.470 -1.174", "N -2.795 -0.818 -0.334", "Si -4.038 -0.673 -1.531", "F -0.112 -1.725 -0.999", "O 1.511 -1.480 2.091", "O 2.303 0.799 -0.158", "O 2.576 0.880 2.484", "O 2.536 -1.826 -0.277", "H -0.341 1.264 0.805", "H 0.071 2.404 -2.452", "H -0.180 3.633 -0.393", "H -2.116 2.653 -1.439", "H -3.098 -1.141 0.583", "H -3.829 -1.569 -2.698", "H -5.314 -1.062 -0.875", "H -4.188 0.710 -2.050", "H 3.276 -2.386 -0.563", "H 1.905 -0.587 2.362", "H 2.005 -1.748 1.247", "H 0.564 -1.302 1.787", "H 1.249 0.873 -0.236", "H 2.503 0.958 0.813", "H 2.041 1.543 2.953", "H 3.456 0.906 2.896", "H 2.527 -0.169 -0.319", "H 1.749 -2.092 -0.791"], "saddle 2": ["F -1.382 1.648 -0.282", "Si -0.832 0.069 -0.677", "F -1.323 -0.460 0.793", "N -1.829 -0.005 -2.059", "Si -2.890 1.221 -2.677", "N 0.864 0.648 -0.689", "Si 2.125 -0.175 -1.641", "F -0.223 -1.562 -0.975", "O 1.547 0.858 1.736", "O -0.481 2.456 2.274", "O 0.660 -3.100 0.845", "O 1.142 -1.611 2.840", "H -1.785 -0.866 -2.603", "H -2.173 2.477 -3.015", "H -3.495 0.677 -3.919", "H -3.984 1.564 -1.734", "H 0.873 1.654 -0.893", "H 3.226 0.805 -1.791", "H 1.625 -0.568 -2.976", "H 2.606 -1.353 -0.890", "H 0.275 -2.514 0.117", "H 1.259 0.709 0.605", "H 0.842 1.492 2.079", "H 1.417 -0.010 2.200", "H -0.272 3.400 2.345", "H -0.917 2.352 1.405", "H 0.844 -2.513 1.684", "H -0.007 -3.775 1.077", "H 0.390 -1.588 3.458", "H 1.898 -1.930 3.363"], "intermediate 2": ["F 0.455 -2.364 -0.699", "Si 1.069 -0.829 -0.282", "F 1.284 -0.483 -1.866", "N 2.240 -1.521 0.746", "Si 2.595 -3.203 0.994", "N -0.641 -0.395 0.292", "Si -1.597 -1.659 1.191", "F 1.553 0.767 0.114", "O -1.273 2.865 -0.946", "O -2.108 0.612 -1.987", "O -1.092 2.215 1.576", "O 1.205 2.948 -1.468", "H 2.844 -0.866 1.240", "H 3.746 -3.258 1.932", "H 2.979 -3.896 -0.262", "H 1.461 -3.945 1.597", "H -0.631 0.485 0.841", "H -2.231 -2.541 0.196", "H -0.667 -2.369 2.085", "H -2.609 -0.906 1.960", "H -1.188 -0.134 -0.560", "H -1.642 2.036 -1.395", "H -0.273 2.937 -1.226", "H -1.261 2.670 0.051", "H -1.773 0.416 -2.877", "H -3.070 0.481 -2.034", "H -0.406 2.714 2.049", "H -1.892 2.291 2.120", "H 1.432 2.787 -2.398", "H 1.491 2.144 -0.982"], "saddle 3": ["F -1.213 1.451 0.926", "Si -1.693 0.157 -0.047", "F -3.119 0.879 -0.351", "N -1.484 -0.946 1.337", "Si -1.765 -0.340 3.004", "N -0.359 0.616 -1.221", "Si -0.822 1.685 -2.627", "F -2.086 -1.129 -1.052", "O 2.615 -0.758 0.015", "O 1.121 -1.597 -2.171", "O 0.779 -2.069 1.290", "O 1.915 1.871 0.036", "H -2.015 -1.810 1.171", "H -1.990 -1.549 3.828", "H -0.555 0.370 3.461", "H -2.957 0.533 3.049", "H 0.411 1.106 -0.714", "H -1.859 0.963 -3.387", "H 0.415 1.879 -3.407", "H -1.322 2.944 -2.046", "H -0.264 -1.485 1.316", "H 2.483 0.221 0.067", "H 1.827 -1.393 -1.518", "H 2.423 2.501 -0.499", "H 1.079 -2.270 2.193", "H 0.088 -0.248 -1.624", "H 1.520 -1.430 -3.039", "H 1.515 -1.530 0.839", "H 3.532 -0.932 0.281", "H 1.781 2.309 0.892"], "intermediate 3": ["F -2.474 2.308 -0.603", "Si -1.789 0.960 0.091", "F -1.595 1.759 1.494", "N -1.017 -0.559 0.974", "Si -1.775 -1.117 2.532", "N -0.465 0.948 -1.154", "Si -0.756 1.728 -2.779", "F -3.086 0.054 -0.256", "O 2.703 -2.085 -0.147", "O 0.263 -1.741 -1.419", "O 1.751 -0.170 1.580", "O 1.740 2.066 0.033", "H -0.972 -1.342 0.304", "H -1.544 -2.572 2.621", "H -1.085 -0.386 3.611", "H -3.213 -0.796 2.480", "H 0.385 1.429 -0.718", "H 0.349 1.234 -3.626", "H -0.686 3.187 -2.599", "H -2.062 1.259 -3.274", "H -0.012 -0.364 1.198", "H 3.502 -1.841 -0.642", "H 1.160 -1.922 -1.054", "H 1.540 2.868 0.540", "H 2.082 -0.254 2.487", "H -0.127 -0.039 -1.315", "H 0.263 -2.102 -2.318", "H 2.185 -0.886 1.057", "H 2.881 -2.976 0.194", "H 1.854 1.349 0.705"], "saddle 4": ["F 0.144 2.454 1.651", "Si 0.225 1.022 0.917", "F 0.263 -0.143 2.053", "N 2.112 0.955 0.848", "Si 3.015 2.144 -0.202", "N -1.635 0.764 0.783", "Si -2.600 1.829 -0.335", "F 0.245 1.249 -0.704", "O -0.122 -3.303 1.213", "O -2.039 -1.806 -0.202", "O -0.495 -1.286 -2.485", "O 1.359 -1.488 -0.364", "H 2.278 -0.006 0.487", "H 2.316 3.438 -0.107", "H 3.001 1.591 -1.567", "H 4.383 2.220 0.348", "H -2.033 0.796 1.732", "H -3.993 1.778 0.152", "H -2.047 3.193 -0.254", "H -2.474 1.249 -1.684", "H -1.800 -0.238 0.471", "H -1.578 -1.698 -1.062", "H 2.489 0.957 1.806", "H -0.062 -4.261 1.072", "H 0.803 -1.429 -1.169", "H -0.649 -0.389 -2.822", "H -0.494 -1.858 -3.269", "H 0.916 -2.158 0.196", "H -1.445 -2.387 0.321", "H -0.084 -3.186 2.176"], "intermediate 4": ["F 0.275 2.951 -0.020", "Si 0.465 1.295 0.094", "F 0.658 1.337 1.755", "N -1.440 1.102 0.306", "Si -2.500 1.331 -1.148", "N 2.373 1.516 -0.120", "Si 3.473 0.070 -0.127", "F 0.323 1.076 -1.564", "O -0.023 -1.788 2.322", "O -2.260 -1.734 0.769", "O -0.570 -2.109 -1.452", "O 0.693 -0.518 0.211", "H -1.726 1.765 1.038", "H -2.156 2.618 -1.776", "H -3.889 1.353 -0.639", "H -2.295 0.181 -2.044", "H 2.683 2.165 0.615", "H 3.096 -0.781 -1.268", "H 4.838 0.610 -0.311", "H 3.352 -0.598 1.180", "H 2.516 2.043 -0.992", "H -3.129 -2.161 0.808", "H -1.674 0.170 0.696", "H -0.947 -1.872 1.985", "H 0.292 -1.099 -0.505", "H -0.866 -1.720 -2.291", "H -0.135 -2.944 -1.689", "H 0.498 -0.973 1.108", "H -1.841 -2.039 -0.064", "H -0.085 -1.246 3.124"], "saddle 5": ["F 0.622 -0.060 -0.468", "Si -1.025 0.029 -0.178", "F -2.671 0.226 0.044", "N -1.380 -1.125 -1.707", "Si 0.032 -1.903 -2.552", "N -1.063 1.573 -1.376", "Si -0.675 3.215 -0.692", "F -0.998 -1.369 0.774", "O 2.924 -0.810 1.814", "O 1.414 1.230 2.376", "O 1.186 -2.877 1.504", "O -0.695 1.094 1.212", "H -2.003 -1.864 -1.353", "H 0.813 -0.820 -3.176", "H -0.548 -2.792 -3.581", "H 0.786 -2.674 -1.551", "H -0.418 1.405 -2.160", "H -1.719 3.560 0.287", "H 0.684 3.166 -0.130", "H -0.725 4.138 -1.848", "H -1.992 1.623 -1.816", "H 2.009 0.426 2.190", "H -1.962 -0.640 -2.403", "H 3.566 -1.020 2.509", "H 0.372 -2.392 1.255", "H 0.334 1.132 1.785", "H 0.968 -3.326 2.335", "H 2.339 -1.610 1.741", "H 1.254 1.243 3.334", "H -1.427 1.224 1.835"], "intermediate 5": ["F -0.100 2.460 0.742", "Si -0.413 1.194 -0.339", "F -0.756 -0.096 -1.388", "N 1.481 0.936 -0.661", "Si 2.656 1.887 0.331", "N -2.325 1.471 -0.125", "Si -3.232 0.358 0.981", "F -0.445 2.282 -1.627", "O 0.299 -2.327 0.794", "O 2.678 -1.824 -0.155", "O -1.230 -2.805 -1.233", "O -0.390 0.057 0.998", "H 1.649 1.130 -1.657", "H 2.409 1.568 1.749", "H 2.484 3.316 0.016", "H 4.006 1.430 -0.070", "H -2.746 1.439 -1.062", "H -3.005 -1.028 0.545", "H -2.798 0.628 2.363", "H -4.662 0.714 0.823", "H -2.467 2.443 0.179", "H 3.408 -1.845 0.485", "H 1.720 -0.064 -0.551", "H -0.009 -1.324 0.924", "H 1.246 -2.250 0.448", "H -0.840 -3.309 -1.964", "H -1.181 -1.866 -1.505", "H -0.151 0.441 1.853", "H 2.982 -2.357 -0.908", "H -0.268 -2.661 0.016"], "saddle 6": ["F 0.599 -1.923 0.976", "Si -0.961 -1.324 0.892", "F -2.370 -0.529 0.458", "N -1.042 -2.117 -0.820", "Si -2.669 -2.471 -1.570", "N 0.324 0.525 -1.149", "Si -0.721 1.910 -1.327", "F -1.650 -2.454 1.827", "O 1.844 3.272 0.867", "O 3.129 -0.771 0.627", "O 1.890 0.976 2.041", "O -0.481 -0.021 1.839", "H -0.535 -1.432 -1.408", "H -3.536 -3.026 -0.517", "H -2.399 -3.471 -2.625", "H -3.172 -1.212 -2.142", "H 1.086 0.637 -0.479", "H -1.875 1.503 -2.164", "H -1.179 2.317 0.020", "H -0.074 3.083 -1.977", "H 0.740 0.191 -2.023", "H 3.359 -0.470 -0.267", "H -0.446 -2.956 -0.829", "H 2.592 3.833 1.126", "H 1.877 1.893 1.589", "H 1.053 3.780 1.113", "H 0.945 0.595 1.995", "H 2.356 -1.357 0.511", "H 2.464 0.344 1.470", "H -1.147 0.677 1.944"], "the products' complex": ["F 2.604 0.047 -2.920", "Si 1.831 0.367 -1.524", "F 3.118 -0.175 -0.610", "N 0.362 1.098 -2.619", "Si -0.849 2.181 -1.804", "N -0.390 -0.770 2.576", "Si 0.476 0.818 2.832", "F 2.012 1.887 -0.954", "O 1.351 -2.456 1.053", "O -2.729 -0.433 1.115", "O -1.908 -1.026 -1.413", "O 0.746 -0.694 -0.901", "H -0.116 0.308 -3.070", "H -2.110 2.096 -2.569", "H -1.022 1.717 -0.418", "H -0.283 3.542 -1.861", "H -0.658 -1.219 3.462", "H -0.476 1.684 3.552", "H 0.798 1.319 1.487", "H 1.676 0.505 3.629", "H 0.206 -1.457 2.061", "H -1.283 -0.647 2.016", "H 0.787 1.617 -3.399", "H 1.082 -3.370 0.862", "H -0.934 -1.032 -1.262", "H -2.126 -1.909 -1.748", "H -2.495 -0.644 0.175", "H 2.269 -2.517 1.362", "H -2.998 0.499 1.105", "H 1.061 -1.337 -0.217"], "saddle 7": ["F -1.023 -1.747 0.441", "Si -0.634 -0.773 -0.758", "F -2.043 -0.056 -1.075", "N -0.147 -1.353 -2.248", "Si -0.919 -1.176 -3.815", "N 0.283 0.611 -0.073", "Si 1.559 1.427 -1.117", "F 1.517 -1.873 -0.224", "O 1.872 -2.227 2.086", "O -1.565 0.854 3.095", "O 1.000 0.187 2.634", "O -1.603 2.482 0.811", "H 0.709 -1.910 -2.248", "H -1.220 0.251 -4.072", "H -2.182 -1.949 -3.889", "H 0.045 -1.691 -4.812", "H 0.704 0.373 0.863", "H 2.040 2.554 -0.297", "H 2.608 0.437 -1.400", "H 0.845 1.873 -2.327", "H 1.577 0.827 3.078", "H -2.177 0.110 2.985", "H 1.303 -2.931 2.438", "H 1.527 -1.364 2.460", "H 1.680 -2.081 0.818", "H -1.707 1.424 2.307", "H -1.291 3.387 0.971", "H 0.069 0.401 2.914", "H -2.402 2.579 0.267", "H -0.425 1.353 0.188"]}, "notes_on_the_results": {"doubts": ["For saddle 1: a further imaginary mode of 140i cm⁻¹ remained, though it was pushed along that mode and relaxed again."]}, "run_times": ["search by a learned potential (OrbMol-v2) plus a model of solvation (30 atoms): 662 s on 32 vCPUs (Intel Xeon).", "convergence of saddles, with the descents to their ends, by B3LYP-D4 in C-PCM water, in PySCF, 14 runs (30 atoms): 368 to 919 s each on 16 vCPUs (AMD EPYC, Intel Xeon).", "relaxation of the lowest candidates by B3LYP-D4 in C-PCM water, in PySCF, 8 runs (30 atoms): 163 to 662 s each on 16 vCPUs (AMD EPYC, Intel Xeon).", "vibrations by B3LYP-D4 in C-PCM water, in PySCF, 14 runs (30 atoms): 502 to 1,040 s each on 32 vCPUs (AMD EPYC, Intel Xeon).", "def2-TZVPD single points in PySCF, in four functionals in SMD water, and in ωB97M-V also in C-PCM and a vacuum, 21 runs (30 atoms): 495 to 724 s each on 8 vCPUs (AMD EPYC, Intel Xeon).", "search by a learned potential (OrbMol-v2) plus a model of solvation, 3 runs (15 atoms): 138 to 392 s each on 16 vCPUs (AMD EPYC, Intel Xeon).", "relaxation of the lowest candidates by B3LYP-D4 in C-PCM water, in PySCF, 9 runs (2 to 15 atoms): 12 to 218 s each on 4 vCPUs (AMD EPYC, Intel Xeon).", "vibrations by B3LYP-D4 in C-PCM water, in PySCF (15 atoms): 170 s on 16 vCPUs (AMD EPYC).", "vibrations by B3LYP-D4 in C-PCM water, in PySCF, 4 runs (2 to 15 atoms): 7 to 311 s each on 4 vCPUs (AMD EPYC).", "search by a learned potential (OrbMol-v2) plus a model of solvation, 3 runs (2 to 10 atoms): 11 to 213 s each on 4 vCPUs (AMD EPYC).", "def2-TZVPD single points in PySCF, in four functionals in SMD water, and in ωB97M-V also in C-PCM and a vacuum, 5 runs (2 to 15 atoms): 11 to 197 s each on 4 vCPUs (AMD EPYC)."]}